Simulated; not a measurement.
{"formula": "Nd2TeS2", "space_group": "P-3m1", "property": "refractive index and optical absorption", "method": {"name": "r²SCAN+rVV10 by independent particles, moved to HSE06's gap, without excitons, local fields, phonons or spin–orbit coupling", "program": "our DFT code"}, "notes": ["If p, d or f levels of Te form a band edge, spin–orbit coupling mixes them, which can shrink the spread between polarisations. The 4f electrons of Nd are held in the core, so every transition from or to them is missing, and the real crystal can absorb light below these onsets.", "The onsets share the error of HSE06's gap. In our tests on six semiconductors with 4f electrons in the core, HSE06's gap was narrower than the measured one, mostly an edge of absorption, by 0.35 eV on average and by up to 0.6.", "The remaining notes are on the crystal's structure and ground state.", "Nd is calculated as trivalent, with its 4f electrons held in the core, so their moment and levels are left out. Its PAW file is pslibrary's, regenerated with an added f projector that was set by agreement with VASP.", "The gap in r²SCAN+rVV10 is typically 20 to 30% too narrow, by our tests.", "The ground state's values with spin–orbit coupling are our DFT code's without it, plus the changes that VASP finds in r²SCAN, since our DFT code can't add it with our PAW files that hold 4f electrons in the core."], "caution": "Some of these results are doubtful; see the notes after them.", "values": {"refractive_index_at_long_wavelengths": 2.63, "electronic_permittivity": 6.91, "refractive_index_at_589_nm": 2.84, "refractive_index_at_589_nm_by_polarisation": {"across c": 2.87, "along c": 2.8}, "birefringence_at_long_wavelengths": 0.042, "birefringence_at_589_nm": 0.066, "abbe_number": null, "onset_of_direct_absorption_at_1_per_μm_eV": 2.89, "onset_above_band_gap_eV": 0.52, "onset_of_direct_absorption_at_10_per_μm_eV": 3.26, "direct_absorption_at_589_nm_per_μm": 0, "efficiency_of_an_ideal_solar_cell_0.5_μm_thick_by_direct_absorption_percent": 5.0}, "structure": {"cell": {"a": 4.629, "c": 7.744}, "sites": [["Nd", "2d", "1/3", "2/3", 0.2662], ["Te", "1a", 0, 0, 0], ["S", "2d", "1/3", "2/3", 0.6353]], "relaxed_in": "r²SCAN+rVV10", "starting_structure": "a measured one from the Crystallography Open Database"}, "ground_state": {"method": "r²SCAN+rVV10", "program": "our DFT code", "energy_above_hull_meV_per_atom": 2, "magnetic_order_without_4f_moments": "none"}, "notes_on_the_results": {"notes": ["Every transition is moved up by 0.48 eV, which makes the least direct gap 2.75 eV, as in HSE06. The band gap in HSE06 is 2.37 eV, and without phonons nothing is absorbed between the two.", "The transition across r²SCAN+rVV10's least direct gap, at Γ, is allowed: its Kane energy 2|p|²/m is 1.56 eV, as a mean over polarisations (2.3 across c and 0.00 along c). That is summed over the 2 transitions within about 0.03 eV of the lowest.", "Some polarisation reaches 1 per μm at 2.83 eV, and at 3.10 eV all of them do, a spread of 0.27 eV. By axis, it is first reached at 2.83 eV across c and 3.10 eV along c.", "Up to 10 eV, the mean ε₂, smoothed, has peaks of 8.7 at 4.0 eV and 13 at 5.8 eV.", "The mean index rises by 0.2049 from 656 to 486 nm, for an Abbe number of 9.0, which doesn't count, since with phonons the crystal would absorb some of that light across its indirect gap.", "Sunlight (AM1.5G) offers 8.0 mA/cm² above the band gap of 2.37 eV, of which a film 500 nm thick on a mirror, with no reflection at its front, absorbs 2.7 by direct transitions. With only the radiative loss of a perfect absorber with that gap, a film's efficiency would be 5.0%. With so indirect a gap a real film also absorbs with a phonon's help, as silicon does, and could be far more efficient.", "Spin–orbit coupling, which is left out, narrows the least direct gap by an estimated 0.11 eV, and may move the onsets by as much."], "on_the_method": {"known_error": "We have no test with 4f electrons held in the core, and in our tests on 54 other crystals with direct gaps over 1.2 eV, it missed the refractive index measured below the gap by 3% on average."}}, "run_times": {"this_property": ["Our DFT code, HSE06 single point with band energies (5 atoms, 75 k-points, bands at 3 k-points): 34 s on 16 vCPUs (AMD EPYC).", "Our DFT code, r²SCAN+rVV10 single point with independent-particle optics, 2 runs (5 atoms, 144 k-points): 12 s (1 k-point for the optics, 20 empty bands) and 2.3 min (37 empty bands) on 4 vCPUs (AMD EPYC).", "Together these used 19 vCPU-minutes."]}}